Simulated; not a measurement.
{"formula": "KAgO", "space_group": "I4/mmm", "property": "point defect", "of": {"defect": "N on O's site"}, "method": {"name": "r²SCAN supercell at one k-point, searched from several starting structures in PBEsol, corrected for its size, and set against HSE06's band edges", "program": "VASP 6.6.1, with our DFT code for the band edges and the permittivity, and pydefect 0.10.1 for the correction", "known_error": "Twenty-four acceptors' levels were 0.26 eV from measured ones on average, and mostly too deep; formation energies were 0.5 eV off for Schottky and Frenkel pairs, nearly all in halides, and a like calculation of neutral oxygen vacancies was 0.8 eV off."}, "notes": ["Charges from +3 to −1 were calculated, in a supercell of 48 atoms whose images lie 10.9 Å apart. There, at one mean-value k-point, away from Γ, VASP relaxed 16 defect structures with PBEsol, and then, with r²SCAN, the best at each charge that the defect held. A relaxation stops, often at its first step in the second functional, once it is predicted to gain under 4 meV more in the first or 8 meV in the second, and that gain is counted. One that runs out of steps may have up to 50 meV left. The size correction (after Kumagai and Oba) uses a static permittivity of 5.0 to 6.3 by axis.", "N₂ and O₂ are taken as no richer than at 1000 K and 1 bar, and all else is at 0 K.", "The remaining notes are on the crystal's structure and ground state.", "r²SCAN puts Cu's and Ag's filled d levels too high, so such a compound's gap is typically 0.8 to 1.5 eV too narrow, and can close."], "caution": "Some of these results are doubtful; see the notes after them.", "values": {"host_band_gap_eV": 2.94, "stable_charges": [0, -1], "transition_levels": [{"charges": "0/-1", "above_valence_band_eV": 2.42, "below_conduction_band_eV": 0.52}], "formation_energy_with_fermi_level_at_valence_band_top_eV": {"+3": 4.23, "+2": 3.56, "+1": 4.16, "0": 3.4, "-1": 5.82}, "formation_energy_with_fermi_level_in_mid_gap_eV": 3.4, "growth_for_these_energies": {"favours_the_defect": "most", "chemical_potentials_from_elements_at_0_K_eV": {"N": -1.03, "O": -1.55}, "in_equilibrium_with": ["elemental Ag", "N₂ gas at 1000 K and 1 bar", "solid K₃AgO₂ from the Materials Project"]}, "unpaired_electrons": {"0": 1, "-1": 0}, "capture_of_a_carrier": {"charge_before": -1, "captures": "hole", "zero_phonon_line_eV": 2.42, "relaxation_energy_eV": 0.34, "mean_phonon_energy_meV": 43, "huang_rhys_factor": 7.9, "classical_barrier_to_nonradiative_capture_eV": 3.17, "emission_peak_if_radiative_eV": 2.08, "emission_width_at_300_K_eV": 0.35}}, "structure": {"cell": {"a": 9.837, "c": 5.447}, "sites": [["K", "8i", 0.3213, 0, 0], ["Ag", "8h", 0.3513, 0.3513, 0], ["O", "8j", 0.2049, 0.5, 0]], "relaxed_in": "r²SCAN", "starting_structure": "a measured one from the Crystallography Open Database"}, "ground_state": {"method": "r²SCAN", "program": "our DFT code", "energy_above_hull_meV_per_atom": 0, "magnetic_order": "none"}, "notes_on_the_results": {"notes": ["Aligned by the mean electrostatic potential, HSE06's valence-band top lies 0.75 eV below r²SCAN's, and its conduction-band bottom 0.31 eV above r²SCAN's, whose gap is 1.88 eV with the supercell's settings. Unless it is said below, a deep level stays put while those edges move, so its depth changes by that edge's shift.", "No positive state was found to be stable in the gap (though the crossing (+2/0) lies only 0.08 eV inside the valence band).", "At a charge of −1, it has 2 Ag at 2.01 Å and 4 K at 2.72 to 2.75 Å, where O had 2 Ag at 2.05 Å and 4 K at 2.67 to 2.74 Å. At a charge of 0, with one unpaired electron and 69% of the atoms' spin on one N, it has 2 Ag at 2.01 Å and 4 K at 2.77 to 2.82 Å, where O had 2 Ag at 2.05 Å and 4 K at 2.67 to 2.74 Å.", "At a charge of +1 it or the atoms near it can rearrange, but the best such structure that was found misses being stable by 0.76 eV where it comes nearest: it has 1 O at 1.44 Å, 2 Ag at 2.05 to 2.19 Å and 3 K at 2.77 to 2.88 Å, where O had 2 Ag at 2.05 Å and 4 K at 2.67 to 2.74 Å (of which 1 K is now 3.04 Å away), and lies 0.6 Å off the site, and one O atom has moved 2.0 Å towards the defect's site.", "At a charge of −1 the defect can capture a hole from the valence-band top, which frees 2.42 eV. The atoms then move, by 1.4 amu^½ Å in mass-weighted distance, and give 0.34 eV to phonons, so the emission peaks at 2.08 eV. Of that relaxation, 0.20 eV is the correction for the cell's size, mostly for the ions' polarisation beyond it. The motion and its forces are only those within the cell. By the forces that set off that motion, the phonons' mean energy is 43 meV, and so the Huang–Rhys factor is 7.9. That makes the band 0.28 eV wide at half its height in the cold, and 0.35 eV at 300 K. The two states' parabolas cross 3.2 eV up, which is the classical barrier to capture without light. Any error in HSE06's gap passes into these energies. Stiff modes rule the phonons' mean energy, so the Huang–Rhys factor is a lower bound. In our tests in GaN, this method's emission peaks were 0.15 to 0.9 eV too low.", "The size correction reaches 2.4 eV, so the energy at a charge of +3 is less sure. Only the nearest neighbours are listed, so longer bonds may be left out. HSE06 often makes so wide a gap too narrow, by a few tenths of an eV or, in the widest, by over 2 eV, so levels may lie further from one edge or both than is given, and one just inside the true gap may be missed. The edges' error also passes into the formation energies of charged states, and of those with a shallow or localised carrier."]}, "run_times": {"this_property": ["Our DFT code, r²SCAN single point (12 atoms, 45 k-points): 5 s on 4 vCPUs (Intel Xeon).", "Our DFT code, HSE06 single point with band energies (12 atoms, 45 k-points, bands at 2 k-points): 47 s on 16 vCPUs (Intel Xeon).", "Our DFT code, r²SCAN single point with band energies (12 atoms, 81 k-points, bands at 4 k-points): 7 s on 4 vCPUs (Intel Xeon).", "Our DFT code, r²SCAN DFPT Γ-point phonons, permittivity and Born charges with their ground state (12 atoms, 81 k-points, further k-points of its own for the field's response): 36 s on 16 vCPUs (AMD EPYC).", "pydefect, finite-size charge corrections, 23 runs: 1 to 4 s each on 4 vCPUs, summing to 43 s.", "Its runs, timed or not, include those on the perfect crystal, and any on an element, but not those behind its hull of competing phases."]}}